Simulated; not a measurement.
{"formula": "Ba2DySbO6", "space_group": "Fm-3m", "property": "point defect", "of": {"defect": "La on Ba's site"}, "method": {"name": "r²SCAN supercell at one k-point, searched from several starting structures in PBEsol, relaxed in VASP, given its energies by single points in our DFT code, corrected for its size, and set against HSE06's band edges", "program": "VASP 6.6.1 for the supercells' structures, with our DFT code for their energies, our DFT code for the band edges and the permittivity, and pydefect 0.10.1 for the correction", "known_error": "Twenty donors' levels were 0.15 eV from measured ones on average, but the seven deeper than 0.1 eV were 0.4 off and the worst 1.4; formation energies were 0.5 eV off for Schottky and Frenkel pairs, nearly all in halides, and a like calculation of neutral oxygen vacancies was 0.8 eV off. All those tests but the oxygen vacancies' had VASP's energies for the supercells, and not our DFT code's. The cells weren't relaxed again in our DFT code, which would usually change the energies only slightly."}, "notes": ["This La has its usual valence at a charge of +1, so at −3 the last electrons may be trapped on the host's atoms beside it. Only the nearest neighbours are listed, so longer bonds may be left out. HSE06 often makes so wide a gap too narrow, by a few tenths of an eV or, in the widest, by over 2 eV, so levels may lie further from one edge or both than is given, and one just inside the true gap may be missed. The edges' error also passes into the formation energies of charged states, and of those with a shallow or localised carrier.", "The remaining notes are on the crystal's structure and ground state.", "Dy is calculated as trivalent, with its 4f electrons held in the core, so their moment and levels are left out. Its PAW file is pslibrary's, regenerated with an added f projector that was set by agreement with VASP.", "The gap in r²SCAN is usually too narrow, but the 4f levels that are left out, above all Pr's and Tb's, can really lie inside a wide gap, and make the real one narrower still.", "The ground state's values with spin–orbit coupling are our DFT code's without it, plus the changes that VASP finds in r²SCAN, since our DFT code can't add it with our PAW files that hold 4f electrons in the core."], "caution": "Some of these results are doubtful; see the notes after them.", "values": {"host_band_gap_eV": 5.64, "stable_charges": [1, 0], "further_charges_may_be_stable": true, "transition_levels": [{"charges": "+1/0", "above_valence_band_eV": null, "below_conduction_band_eV": null}], "formation_energy_with_fermi_level_at_valence_band_top_eV": {"+1": -2.31, "0": null}, "formation_energy_with_fermi_level_in_mid_gap_eV": 0.5, "growth_for_these_energies": {"favours_the_defect": "most", "chemical_potentials_from_elements_at_0_K_eV": {"La": -4.94, "Ba": -3.52}, "in_equilibrium_with": ["elemental Sb", "solid Dy₂O₃ from the Materials Project", "solid La₂O₃ from the Materials Project", "solid La₃SbO₇ from the Materials Project"]}, "unpaired_electrons": {"+1": 0, "0": 1}}, "structure": {"cell": {"a": 8.434}, "sites": [["Ba", "8c", 0.25, 0.25, 0.25], ["Dy", "4a", 0, 0, 0], ["Sb", "4b", 0.5, 0.5, 0.5], ["O", "24e", 0.2639, 0, 0]], "relaxed_in": "r²SCAN", "starting_structure": "a measured one from the Crystallography Open Database"}, "ground_state": {"method": "r²SCAN", "program": "our DFT code", "energy_above_hull_meV_per_atom": 0, "magnetic_order_without_4f_moments": "none"}, "notes_on_the_results": {"notes": ["Charges from +1 to −3 were calculated, in a supercell of 60 atoms whose images lie 10.3 Å apart. There, at one mean-value k-point, away from Γ, VASP relaxed 19 defect structures with PBEsol, and then, with r²SCAN, the best at each charge that the defect held. A relaxation stops, often at its first step in the second functional, once it is predicted to gain under 4 meV more in the first or 8 meV in the second, and that gain is counted. One that runs out of steps may have up to 50 meV left. The size correction (after Kumagai and Oba) uses a static permittivity of 22.", "Aligned by the mean electrostatic potential, HSE06's valence-band top lies 0.79 eV below r²SCAN's, and its conduction-band bottom 0.27 eV above r²SCAN's, whose gap is 4.58 eV with the supercell's settings. These values leave out spin–orbit coupling, which hardly changes the ground state's gap. The 4f electrons of Dy are held in the core, so any band edge, level or trapping that they would bring is left out. Unless it is said below, a deep level stays put while those edges move, so its depth changes by that edge's shift.", "The formation energies and levels are from single points in our DFT code with r²SCAN, at the same k-point, on the structures that VASP relaxed: the perfect cell's and the defect's at charges of +1, 0, −1, −2 and −3, and also as the trapped electron distorts it. The elements' energies are our DFT code's too, as the chemical potentials are. The structures, the spins, the orbitals that decide which states count and the relaxation that follows a capture are VASP's. So are r²SCAN's own gap and band edges above. Our DFT code holds the 4f electrons of Dy in the core too, with an f projector that was set by agreement with VASP.", "The charges' crossing (+1/−3) lies 4.60 eV above the valence-band top.", "At a charge of +1, it has 12 O at 2.61 to 3.14 Å, where Ba had 12 O at 2.98 Å. At a charge of −3, it has 7 O at 2.14 to 2.78 Å, where Ba had 12 O at 2.98 Å (of which 5 O are now 3.19 to 3.66 Å away), and lies 0.3 Å off the site, and one O atom has moved 1.4 Å towards the defect's site. At a charge of 0 the defect has the localised electron. 99% of its orbital is on one La. The La's 12 bonds to O, of 2.61 to 3.14 Å, change by between −0.19 and +0.32 Å.", "At a charge of −1 it or the atoms near it can rearrange, but the best such structure that was found misses being stable by 0.23 eV where it comes nearest: it has 8 O at 2.16 to 3.01 Å, where Ba had 12 O at 2.98 Å (of which 4 O are now 3.23 to 3.45 Å away), and one O atom has moved 1.1 Å towards the defect's site.", "The following capture's numbers are only for information, and aren't settled, since the energy of one of its two charges isn't. At a charge of 0 the defect can capture a hole from the valence-band top, which frees 4.04 eV. The atoms then move, by 3.9 amu^½ Å in mass-weighted distance, and give 0.92 eV to phonons, so the emission peaks at 3.12 eV. Of that relaxation, 0.44 eV is the correction for the cell's size, mostly for the ions' polarisation beyond it. The motion and its forces are only those within the cell. By the forces that set off that motion, the phonons' mean energy is 47 meV, and so the Huang–Rhys factor is 20. That makes the band 0.49 eV wide at half its height in the cold, and 0.58 eV at 300 K. The two states' parabolas cross 2.6 eV up, which is the classical barrier to capture without light. Any error in HSE06's gap passes into these energies.", "At a charge of −3 at least one starting structure didn't settle, or rearranged the whole cell, and is left out. Where La has a partly filled d or f shell, its levels are less sure, since r²SCAN misplaces such a shell.", "At a charge of 0 the electron settles on La, whose empty 4f levels r²SCAN puts too low, so that charge's energy and levels aren't settled. Whether a charge more negative than 0 is stable isn't known, since that turns on an energy that this method can't give.", "These numbers aren't settled, and are only for information. With the Fermi level at the valence-band top, the formation energy came out at 1.72 eV at a charge of 0, 6.75 eV at −1, 12.07 eV at −2 and 16.10 eV at −3. A localised carrier's energy is from an orbital of the distorted cell without it, and moves with its band edge from r²SCAN to HSE06. Counted from the valence-band top, the runs put the level (+1/0) at 4.04 eV and the level (0/−3) at 4.79 eV.", "O₂ is taken as no richer than at 1000 K and 1 bar, and all else is at 0 K. With the Fermi level less than 2.31 eV above the valence-band top its energy is below zero, so it would form until it had pushed the Fermi level back.", "Since r²SCAN puts La's 4f levels too low, the charge of 0 may not be stable at all."]}, "run_times": {"this_property": ["Our DFT code, r²SCAN single point (10 atoms, 4×4×4 k-mesh): 7 s on 4 vCPUs (Intel Xeon Platinum 8488C).", "Our DFT code, HSE06 single point with band energies (10 atoms, 4×4×4 k-mesh, bands at 1 k-point): 17 s on 16 vCPUs (Intel Xeon).", "Our DFT code, r²SCAN single point with band energies (10 atoms, 5×5×5 k-mesh, bands at 4 k-points): 6 s on 4 vCPUs (Intel Xeon).", "Our DFT code, r²SCAN DFPT Γ-point phonons, permittivity and Born charges with their ground state (10 atoms, 4×4×4 k-mesh, 4×4×4 k-mesh for the field's response in a reduced basis, 8×8×8 k-mesh for the sum of the electric susceptibility): 5.1 min on 4 vCPUs (Intel Xeon 6975P-C).", "pydefect, finite-size charge corrections, 33 runs: 1 to 3 s each on 4 vCPUs, summing to 76 s.", "Our DFT code, r²SCAN single point, 7 runs (60 atoms, 1 k-point): from 4 s to 16 s (spin-polarised) on 16 vCPUs (Intel Xeon), summing to 66 s.", "Our DFT code, r²SCAN single point with band energies (10 atoms, 5×5×5 k-mesh, bands at 16 k-points): 5 s on 16 vCPUs (Intel Xeon).", "Its runs, timed or not, include those on the perfect crystal, and any on an element, but not those behind its hull of competing phases."]}}